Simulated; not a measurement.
{"step": "CO2* → CO* + O*", "face": "β-Mo₂N(001)", "about": "Part of a network of reactions for the thermal atomic layer deposition of Mo2N on itself. The slab was cut from the crystal at rev-vdW-DF2's lattice (a = 4.244, c = 7.987 Å), and is 10.3 Å thick, with its lowest 67% of atoms held and Mo and N outermost. In rev-vdW-DF2 it had the lowest surface energy of 12 endings with the film's own formula, of 8 low-index faces that aren't polar, each in its smallest cell. In rev-vdW-DF2's tests of this slab with Cl, CO and an adatom, a finer k-mesh than the energies' moved an energy of adsorption by up to 0.03 eV (1.3%), a wider cell (where the site was the same) by 0.01 eV (0.4%), and more held layers by 0.01 eV (0.6%), where the percentages are of those energies' mean size. In rev-vdW-DF2 3.5% of the bulk crystal's phonon modes are imaginary, down to 125i cm⁻¹, so it may distort, though this slab didn't. By that functional's static energies this ending would take up more N wherever the film is stable, so a lone fragment here binds to a face that would probably be partly covered. Vibrations are taken on a rigid slab, so by the reduced mass the stretch of a bond to one of its N, other than H's, can be a quarter or more too low. The film is taken to be this form of the crystal, though it may grow in another, or be amorphous.", "method": "Plane-wave PAW DFT in our DFT code. rev-vdW-DF2 made the structures and vibrations, from starts that learned potentials proposed, and r²SCAN+rVV10, optB88-vdW and RPBE are single points on those structures. optB88-vdW is close kin to rev-vdW-DF2, so their agreement shows little, and RPBE has no dispersion, so it binds large fragments too weakly. A star marks what is adsorbed. Each fragment is alone in its cell on a clean face, where a film that grows is crowded and rough. Energies are electronic, with no zero-point energy unless they say so. The slab is Mo72N36, with its lowest 72 atoms held, in a cell of 1.08 nm² by 25 Å, with a dipole correction. Its k-mesh is 2×2 shifted for structures and 3×3 shifted for energies, which are extrapolated from a Gaussian smearing of 0.2 eV. Each energy had a search for lower electronic states. rev-vdW-DF2's also tested for a magnet, and the other methods have spin only where it found one. Wavenumbers are with the slab held still, so by the reduced mass the stretch of a bond to one of its atoms is too low, by up to about half where that atom is much the lighter. Reactants and products are each at their lowest found, and apart, from runs that aren't among those timed here. Free molecules and solids were relaxed in rev-vdW-DF2 too, in cells and meshes of their own, and each method has one cutoff for them and the slab. Atoms count as bonded within 1.22 times the sum of their covalent radii plus 0.1 Å, and hollows of different stacking aren't told apart.", "search": "The learned potential PET-MAD began 18 scans and 40 guesses with the bonds half made, and refined the lowest, which it also tried at 24 other places. Another learned potential climbed from 32 copies of the lowest tops. DFT tried 2 of the lowest paths, and a lower one may exist. Moves between sites and conformers are taken to be faster than the step. One calculator jumped between all these structures, which is the likely cause of any warning on its trajectory's energy.", "known_errors": ["Against 15 barriers of small molecules on Ru, Rh, Ir and NiAl, derived from measurements (three are those of functionals that match molecular beams, one of them RPBE), the mean absolute error was 0.41 eV (46% of the mean size) in rev-vdW-DF2, 0.50 (55%) in r²SCAN+rVV10, 0.35 (39%) in optB88-vdW and 0.16 (18%) in RPBE. On average rev-vdW-DF2 put the 7 from the gas 0.56 eV (77%) too low, the 5 splittings on the surface 0.29 eV (31%) too low and the 3 recombinations 0.28 eV (22%) too high. In rev-vdW-DF2, 29 differences between them of over 0.2 eV (0.87 on average) were 58% off, and 86% had the right sign. So rev-vdW-DF2 missed our pass mark (0.2 eV and 25%, with differences under 50% off and 85% right in sign). RPBE met it. Trends between faces are barely tested. No measured case had a halogen, a precursor or a large ligand, or was on Mo or a silicide.", "A random 162 steps were searched again on PET-MAD alone, about three times as hard and from another seed. In rev-vdW-DF2 its top was over 0.1 eV lower (about 14% of a typical barrier) in 24, and that much higher in 11. Only 10 of the lower ones were converged saddles that lead to the products, and those were at most 0.5 eV lower.", "As a test of the program alone, VASP made r²SCAN+rVV10 single points on the same structures for 1099 steps of smaller fragments without spin. Its barriers differed from our DFT code's by a mean 0.004 eV (0.6% of their mean size), and by at most 0.03."], "outcome": "The top is a saddle that was converged on DFT's forces, with a negative curvature along its mode. DFT relaxations from its two sides gave the structures before and after it. Those could stop at 0.05 eV/Å, so either may be a shelf and no true minimum.", "top_above_the_reactants_eV": {"rev-vdW-DF2": 0.58, "r²SCAN+rVV10": 0.66, "optB88-vdW": 0.54, "RPBE": 0.64, "range": "0.12 eV, 20% of their mean size (0.12 eV without RPBE)"}, "top_above_the_free_molecule_eV": {"rev-vdW-DF2": -1.35, "r²SCAN+rVV10": -1.54, "optB88-vdW": -1.39, "RPBE": -0.31, "range": "1.23 eV, 107% of their mean size (0.19 eV without RPBE)", "signs": "agree"}, "reaction_energy_eV": {"rev-vdW-DF2": -0.24, "r²SCAN+rVV10": -0.11, "optB88-vdW": -0.23, "RPBE": -0.19, "range": "0.13 eV, 68% of their mean size (0.13 eV without RPBE)", "signs": "agree"}, "rates": {"about": "By transition-state theory, at kT/h over the highest in free energy of the top and the two sides, with no tunnelling, diffusion or count of equivalent paths. Where two fragments meet, a constant is per site, and is to be multiplied by both coverages. The adsorbate's atoms vibrate harmonically on a rigid slab, with imaginary modes and those under 50 cm⁻¹ raised to that, which understates the entropy of what is loosely bound.", "°C": [200, 300, 400], "forward": {"rev-vdW-DF2_zero_point_change_to_the_top_eV": -0.05, "rev-vdW-DF2_prefactor_over_the_top_at_300_°C_per_s": "7.1e+12", "log10_rate_constant_per_s": {"rev-vdW-DF2": [7.2, 8.2, 8.9], "r²SCAN+rVV10": [6.3, 7.5, 8.3], "optB88-vdW": [7.5, 8.5, 9.2], "RPBE": [6.5, 7.7, 8.5], "range": [1.2, 1.0, 0.9], "range_without_RPBE": [1.2, 1.0, 0.9]}}, "backward": {"rev-vdW-DF2_zero_point_change_to_the_top_eV": 0.02, "rev-vdW-DF2_prefactor_over_the_top_at_300_°C_per_s": "2.5e+12", "log10_rate_constant_per_s": {"rev-vdW-DF2": [3.5, 5.0, 6.1], "r²SCAN+rVV10": [3.9, 5.4, 6.4], "optB88-vdW": [4.0, 5.4, 6.5], "RPBE": [3.4, 5.0, 6.1], "range": [0.6, 0.4, 0.4], "range_without_RPBE": [0.5, 0.4, 0.4]}}, "from_the_gas": {"about": "Of an ideal gas that is trapped at every collision, and then either leaves or takes this step, on 15 sites a nm².", "collisions_per_site_and_s_at_10_Pa": [12000.0, 11000.0, 10000.0], "log10_chance_per_collision": {"rev-vdW-DF2": [0.0, 0.0, 0.0], "r²SCAN+rVV10": [0.0, 0.0, 0.0], "optB88-vdW": [0.0, 0.0, 0.0], "RPBE": [-0.3, -0.7, -1.1], "range": [0.3, 0.7, 1.1], "range_without_RPBE": [0.0, 0.0, 0.0]}}}, "in_rev-vdW-DF2": {"apart": {"CO2*": "O to 1 Mo (×2); C to 3 Mo", "CO*": "C to 4 Mo; O to 1 Mo", "O*": "O to 3 Mo"}, "along_the_path": {"before": {"eV_against_the_top_on_the_structures_mesh": -0.51, "parting_C2–O3_Å": 1.37, "bonded": "O to 1 Mo; C to 2 Mo; O to 2 Mo"}, "top": {"eV_against_the_top_on_the_structures_mesh": 0.0, "parting_C2–O3_Å": 2.06, "bonded": "O to 1 Mo; C to 2 Mo; O to 2 Mo"}, "after": {"eV_against_the_top_on_the_structures_mesh": -0.04, "parting_C2–O3_Å": 2.42, "bonded": "O to 1 Mo; C to 2 Mo; O to 2 Mo"}}, "at_the_top": {"bonds_to_the_slab_Å": {"O1–Mo(s)": [2.26], "C2–Mo(s)": [2.07, 2.31], "O3–Mo(s)": [2.0, 2.02]}, "own_bonds_Å": {"O1–C2": 1.22}, "bader_charge_e": -1.46, "bader_charges_e": {"O1": -1.14, "C2": 0.62, "O3": -0.94}, "work_function_eV": {"clean": 4.15, "with_it": 4.58}, "d_band_centre_of_the_bonded_atoms_when_clean_eV": -0.3, "largest_move_of_a_slab_atom_Å": 0.21, "wavenumbers_cm-1": "158i 221 236 300 327 374 474 550 1574", "structure_Å": "O1 0.00 0.00 1.94; C2 -0.30 1.01 1.34; O3 -2.35 0.84 1.17; Mo(s) 0.10 -0.64 -0.23; Mo(s) 0.11 2.25 -0.27; Mo(s) -2.83 -0.52 -0.21; Mo(s) -2.77 2.26 -0.21"}}, "notes": ["No barrier was sought between the gas and its adsorbed state."], "run_times": ["a search for a fragment's poses with the learned potential PET-MAD (111 atoms): 1,055 s on 16 vCPUs (AMD EPYC).", "a search for a step's saddles with the learned potential PET-MAD (111 atoms): 1,779 s on 16 vCPUs (Intel Xeon).", "rev-vdW-DF2 search for a saddle and its ends in our DFT code, with the learned potential PET-MAD choosing the steps (111 atoms): 744 s on 16 vCPUs (AMD EPYC).", "rev-vdW-DF2 relaxation of a slab in our DFT code (108 atoms): 56 s on 16 vCPUs (AMD EPYC).", "rev-vdW-DF2 single point on a slab in our DFT code, with a search for lower electronic states, 3 runs (108 to 111 atoms): 35 to 495 s each on 16 vCPUs (AMD EPYC, Intel Xeon).", "r²SCAN+rVV10 single point on a slab in our DFT code, with a search for lower electronic states, 2 runs (108 to 111 atoms): 222 to 332 s each on 16 vCPUs (AMD EPYC, Intel Xeon).", "optB88-vdW single point on a slab in our DFT code, with a search for lower electronic states, 2 runs (108 to 111 atoms): 86 to 247 s each on 16 vCPUs (AMD EPYC, Intel Xeon).", "RPBE single point on a slab in our DFT code, with a search for lower electronic states, 2 runs (108 to 111 atoms): 81 to 180 s each on 16 vCPUs (Intel Xeon).", "searches for saddles and their ends with a learned potential, and not DFT (111 atoms): 18 s on one shared H100.", "rev-vdW-DF2 force constants of an adsorbate by finite differences in our DFT code (111 atoms): 754 s on 16 vCPUs (Intel Xeon)."]}